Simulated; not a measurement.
{"formula": "Nb2O3", "space_group": "R-3", "property": "surface energy and band edges", "of": {"face": "(2 1 -3 4)", "termination": "Nb2O3, with Nb2O3 at 2.14 Å beneath it as cut"}, "method": {"name": "r²SCAN on a slab, with HSE06 for the band edges that are marked so", "program": "dft", "known_error": "In our tests on ten faces, ionisation energies were on average 0.4 eV off in HSE06 and 0.8 in r²SCAN, and up to 1.1 and 1.7 too low (MgO), and seven faces' affinities 0.3 and 0.4 eV off on average, and up to 0.9 and 1.2; the surface energy is untested."}, "notes": ["The band edges given are the crystal's own.", "The surface stress is rough: in our test on one face of a metal, it went from 0.8 to 1.9 N/m with the mesh and the thickness.", "The cut breaks 11.0 Nb–O (1.91 to 2.28 Å) and 6.3 Nb–Nb (2.77 to 2.79 Å) bonds per nm², for the two new faces together.", "The slab is bare and stoichiometric. A learned potential (PET-OMat) chose its cut and starting positions, from which r²SCAN relaxed it, with its middle held. A reconstruction may have been missed."], "caution": "Some of these results are doubtful; see the notes after them.", "structure": {"cell": {"a": 8.07, "c": 14.524}, "sites": [["Nb", "6c", 0, 0, 0.2218], ["Nb", "18f", 0.0204, 0.2087, 0.4225], ["O", "18f", 0.0228, 0.202, 0.6757], ["O", "18f", 0.0814, 0.2402, 0.1636]], "relaxed_in": "r²SCAN", "starting_structure": "a guess, made by putting other elements into another crystal's structure, and relaxing or resizing it with learned potentials", "slab": {"atoms": 160, "thickness_A": 17.1, "surface_cell": {"a": 6.72, "b": 19.26, "gamma": 81.1}}}, "values": {"surface_energy_J_per_m2": 1.39, "ionisation_energy_eV": 3.2, "electron_affinity_eV": 2.95, "ionisation_energy_hse06_eV": 3.23, "electron_affinity_hse06_eV": 2.73, "work_function_eV": 3.32, "gap_at_face_eV": 0.0, "tensile_surface_stress_averaged_over_directions_N_per_m": 2.0, "outer_atoms_move_out_from_slab_middle_A": {"Nb": {"least": -0.45, "greatest": 0.04}, "O": {"least": -0.24, "greatest": 0.52}}}, "ground_state": {"method": "r²SCAN", "program": "dft", "energy_above_hull_meV_per_atom": 0, "magnetic_order": "none"}, "notes_on_the_results": {"notes": ["The face has states of its own at the Fermi level. Moments or a larger reconstruction could open a gap and lower the energy.", "In the slab's middle the Fermi level lies 0.1 eV under the crystal's gap. In a thick crystal, charge would pass between the face and the inside and bend the bands, so the ionisation energy and the affinity may be too low by about as much.", "HSE06 was run on a mesh that is coarse for a slab with no gap, so its band edges are less sure.", "The remaining notes are on the crystal's structure and ground state.", "In r²SCAN, a gap as narrow as this crystal's is often half the real one, or less."]}, "run_times": {"this_property": ["The learned potential PET-OMat, first guess at the structure, which DFT may not use (20 atoms): 9 s on 4 vCPUs (AMD EPYC).", "The learned potential PET-OMat, screening and relaxations of candidate slabs, 4 runs: from 2.0 min (at most 128 atoms, 1 face) to 5.7 min (at most 128 atoms, 14 faces) on 16 vCPUs (AMD EPYC), summing to 15 min.", "r²SCAN relaxation in a fixed cell, 7 runs (cell with vacuum): from 51 s (60 atoms, 12 k-points, 8 steps) to 8.3 min (160 atoms, 12 k-points, 8 steps) on 16 vCPUs (Intel Xeon), summing to 25 min.", "r²SCAN single point, 12 runs: from 13 s (20 atoms, 150 k-points) to 6.9 min (160 atoms, 27 k-points, cell with vacuum) on 16 vCPUs (Intel Xeon), summing to 18 min.", "r²SCAN single point (20 atoms, 140 k-points): 42 s on 4 vCPUs (Intel Xeon).", "r²SCAN single point with band energies, 3 runs (cell with vacuum): from 1.8 min (80 atoms, 20 k-points, bands at 20 k-points) to 13 min (160 atoms, 27 k-points, bands at 11 k-points) on 16 vCPUs (Intel Xeon), summing to 16 min.", "r²SCAN single point with band energies, 2 runs (20 atoms, bands at 1 k-point): 16 s (4×4×4 k-mesh) and 17 s (81 k-points) on 4 vCPUs (Intel Xeon).", "HSE06 single point with band energies, 2 runs (20 atoms, 4×4×4 k-mesh): 47 s (bands at 3 k-points) and 53 s (bands at 14 k-points) on 16 vCPUs (AMD EPYC).", "HSE06 single point, 4 runs: from 31 s (20 atoms, 4×4×4 k-mesh) to 21 min (100 atoms, 6 k-points, cell with vacuum) on 16 vCPUs, summing to 26 min.", "Together these used 27 vCPU-hours.", "These runs were for 3 cuts of its faces together."]}}